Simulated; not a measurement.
{"formula": "Ba2Ir3O10", "space_group": "C2/m", "property": "phonon spectrum", "method": {"name": "harmonic phonons by finite displacements in r²SCAN", "program": "Our DFT code for the forces and phonopy 4.13 for the interpolation, with our own scripts for the force constants and sums", "known_error": "In our tests of r²SCAN, 11 of 136 crystals with a measured structure had an imaginary mode, and in 7 crystals whose lowest mode was at 20i to 73i cm⁻¹, VASP's lay within 9 cm⁻¹ of it."}, "notes": ["The force constants are from frozen waves at 8 distinct wavevectors, on a superlattice that is at least 12 Å across. The softest waves were calculated again with more k-points.", "Its magnetic state has less symmetry than its space group, as has any distortion that comes with it, which can split modes, and where it makes two kinds of one named point, the softer is listed.", "The electrons are smeared by 0.15 eV, which weakens any anomaly that comes from the Fermi surface.", "The zone's boundary is listed only where a wave doubles the cell.", "The k-points can move a metal's low modes far: in our tests a denser mesh raised one by half in one metal, and made a large imaginary one real in another.", "The spectrum is that of this magnetic state, and weak moments that the real metal lacks could hide an instability.", "The dispersion's lines are in the reciprocal axes of the conventional cell, and run from Γ up to the wave that doubles the primitive cell. A point with * is interpolated, which is least sure for the lowest branches, and can make a real mode imaginary. The moments make some equivalent directions unlike. Each line is only one of those, and its indices don't say which.", "A negative frequency is an imaginary one.", "Wavevectors q are in the reciprocal axes of the conventional cell.", "The values leave out spin–orbit coupling.", "The remaining notes are on the crystal's structure and ground state.", "Without a U, r²SCAN can turn an insulating oxide or halide with moments into a metal.", "The magnetic orders were compared without spin–orbit coupling, which is strong on Ir, and can change which is lowest.", "r²SCAN can give a metal moments that are too large, or that the real one lacks, and can choose the wrong order."], "caution": "Some of these results are doubtful; see the notes after them.", "structure": {"cell": {"a": 18.256, "b": 6.082, "c": 7.629, "beta": 112.65}, "sites": [["Ba", "4i", 0.114, 0, 0.7195], ["Ba", "4i", 0.2154, 0, 0.3035], ["Ir", "4g", 0, 0.2474, 0], ["Ir", "4i", 0.3226, 0, 0.9846], ["Ir", "4i", 0.4211, 0, 0.5332], ["O", "4e", 0.25, 0.25, 0], ["O", "4h", 0, 0.295, 0.5], ["O", "4i", 0.022, 0, 0.1752], ["O", "4i", 0.2707, 0, 0.7288], ["O", "4i", 0.3675, 0, 0.2613], ["O", "4i", 0.4754, 0, 0.816], ["O", "8j", 0.1087, 0.2555, 0.017], ["O", "8j", 0.1428, 0.2703, 0.4574]], "relaxed_in": "r²SCAN", "starting_structure": "a calculated one from the Alexandria database"}, "values": {"has_imaginary_modes": true, "most_imaginary_frequency_cm-1": -68, "most_imaginary_at": "q = (1, 0, 0)", "highest_frequency_cm-1": 786, "optical_frequencies_at_gamma_cm-1": [-57, 62, 73, 81, 81, 81, 87, 90, 91, 92, 97, 99, 101, 108, 115, 121, 123, 125, 130, 145, 148, 150, 159, 166, 166, 176, 177, 182, 187, 199, 212, 231, 242, 242, 248, 249, 261, 264, 275, 282, 288, 295, 300, 310, 312, 320, 328, 329, 330, 341, 348, 355, 358, 366, 372, 390, 394, 418, 421, 432, 473, 477, 504, 536, 551, 555, 557, 557, 557, 576, 576, 602, 611, 622, 626, 657, 679, 690, 692, 692, 707, 715, 720, 734, 764, 770, 779], "frequencies_at_zone_boundary_cm-1": {"q = (1, 0, 0)": [-68, 26, 45, 52, 59, 59, 77, 88, 91, 91, 92, 94, 95, 96, 100, 103, 108, 111, 115, 128, 130, 133, 135, 142, 153, 155, 163, 172, 175, 176, 177, 185, 210, 216, 218, 229, 233, 252, 253, 269, 274, 279, 286, 286, 288, 309, 310, 314, 322, 324, 329, 330, 344, 348, 357, 360, 361, 372, 392, 393, 401, 415, 431, 477, 479, 533, 535, 546, 552, 555, 558, 559, 574, 576, 603, 611, 620, 626, 668, 671, 686, 688, 697, 704, 719, 721, 746, 755, 775, 776], "q = (1, 0, 1/2)": [-67, 48, 65, 68, 71, 72, 75, 82, 85, 87, 88, 93, 93, 95, 98, 102, 103, 109, 115, 121, 122, 125, 129, 141, 146, 157, 170, 174, 176, 179, 189, 193, 194, 205, 229, 239, 241, 244, 249, 261, 270, 274, 283, 288, 291, 295, 305, 317, 322, 323, 340, 341, 343, 354, 355, 358, 371, 374, 376, 396, 401, 412, 431, 477, 479, 532, 537, 541, 545, 557, 558, 570, 574, 574, 597, 611, 622, 625, 668, 671, 686, 696, 702, 705, 720, 724, 745, 756, 762, 785], "q = (0, 0, 1/2)": [-57, 48, 53, 55, 59, 67, 77, 78, 82, 83, 89, 90, 92, 96, 99, 99, 103, 117, 119, 120, 122, 124, 137, 143, 153, 164, 169, 172, 175, 176, 180, 197, 201, 216, 221, 225, 232, 248, 259, 260, 270, 271, 284, 285, 293, 295, 313, 321, 321, 328, 332, 335, 342, 348, 356, 364, 368, 375, 380, 393, 413, 423, 432, 471, 477, 502, 537, 541, 556, 558, 560, 571, 574, 576, 596, 611, 620, 627, 657, 677, 688, 692, 703, 706, 718, 737, 742, 743, 767, 786], "q = (1/2, 1/2, 1/2)": [41, 53, 63, 72, 73, 77, 85, 88, 88, 90, 90, 93, 94, 96, 104, 104, 115, 117, 118, 122, 125, 128, 142, 143, 146, 152, 158, 170, 180, 180, 192, 199, 204, 207, 219, 232, 235, 240, 246, 253, 264, 268, 284, 292, 296, 303, 307, 316, 317, 319, 329, 331, 348, 350, 356, 364, 364, 374, 380, 401, 412, 449, 452, 455, 499, 516, 528, 534, 535, 541, 543, 549, 565, 598, 605, 615, 626, 647, 668, 670, 683, 693, 704, 708, 723, 729, 746, 749, 771, 773], "q = (1/2, 1/2, 0)": [52, 55, 64, 71, 78, 80, 82, 83, 86, 86, 88, 95, 95, 100, 105, 106, 109, 113, 117, 120, 124, 124, 136, 148, 151, 158, 166, 171, 176, 177, 191, 199, 205, 209, 219, 221, 238, 244, 250, 258, 264, 271, 283, 290, 298, 298, 305, 311, 324, 324, 328, 330, 336, 342, 351, 364, 380, 384, 385, 398, 413, 447, 452, 453, 500, 514, 528, 539, 541, 541, 542, 556, 558, 598, 605, 617, 626, 643, 669, 670, 684, 692, 694, 699, 723, 730, 751, 757, 767, 773]}, "dispersion_cm-1": {"(ζ, 0, 0)": {"ζ = 0": [-57, 0, 0, 0, 62, 73, 81, 81, 81, 87, 90, 91, 92, 97, 99, 101, 108, 115, 121, 123, 125, 130, 145, 148, 150, 159, 165, 166, 176, 177, 182, 187, 199, 212, 231, 242, 242, 248, 249, 261, 264, 275, 282, 288, 295, 300, 310, 312, 320, 328, 329, 330, 341, 348, 355, 358, 366, 372, 390, 394, 418, 421, 432, 473, 477, 504, 536, 551, 555, 557, 557, 557, 576, 576, 602, 611, 622, 626, 657, 679, 690, 692, 692, 707, 715, 720, 734, 764, 770, 779], "ζ = 1/2*": [-62, 27, 28, 47, 51, 72, 74, 77, 85, 90, 92, 93, 94, 100, 101, 102, 109, 113, 116, 122, 129, 132, 137, 147, 151, 160, 165, 169, 175, 177, 182, 183, 203, 212, 228, 232, 237, 251, 253, 265, 272, 275, 281, 288, 294, 304, 310, 311, 324, 326, 327, 330, 342, 348, 355, 359, 364, 373, 391, 398, 404, 417, 432, 477, 477, 520, 535, 550, 552, 555, 558, 558, 574, 576, 603, 611, 621, 626, 662, 675, 689, 690, 695, 705, 717, 720, 739, 760, 773, 778], "ζ = 1": [-68, 26, 45, 52, 59, 59, 77, 88, 91, 91, 92, 94, 95, 96, 100, 103, 108, 111, 115, 128, 130, 133, 135, 142, 153, 155, 163, 172, 175, 176, 177, 185, 210, 216, 218, 229, 233, 252, 253, 269, 274, 279, 286, 286, 288, 309, 310, 314, 322, 324, 329, 330, 344, 348, 357, 360, 361, 372, 392, 393, 401, 415, 431, 477, 479, 533, 535, 546, 552, 555, 558, 559, 574, 576, 603, 611, 620, 626, 668, 671, 686, 688, 697, 704, 719, 721, 746, 755, 775, 776]}, "(0, ζ, 0)": {"ζ = 0": [-57, 0, 0, 0, 62, 73, 81, 81, 81, 87, 90, 91, 92, 97, 99, 101, 108, 115, 121, 123, 125, 130, 145, 148, 150, 159, 165, 166, 176, 177, 182, 187, 199, 212, 231, 242, 242, 248, 249, 261, 264, 275, 282, 288, 295, 300, 310, 312, 320, 328, 329, 330, 341, 348, 355, 358, 366, 372, 390, 394, 418, 421, 432, 473, 477, 504, 536, 551, 555, 557, 557, 557, 576, 576, 602, 611, 622, 626, 657, 679, 690, 692, 692, 707, 715, 720, 734, 764, 770, 779], "ζ = 1/2*": [49, 59, 64, 72, 73, 80, 82, 85, 87, 88, 91, 93, 96, 99, 104, 107, 108, 111, 114, 120, 123, 125, 140, 144, 149, 161, 168, 171, 173, 176, 190, 200, 205, 207, 217, 232, 233, 238, 250, 259, 264, 275, 282, 286, 298, 302, 305, 315, 318, 324, 326, 332, 335, 347, 348, 364, 380, 384, 385, 400, 412, 442, 452, 454, 500, 506, 534, 539, 540, 541, 542, 553, 559, 598, 606, 617, 626, 643, 664, 673, 684, 692, 693, 699, 720, 736, 746, 759, 767, 774], "ζ = 1": [-68, 26, 45, 52, 59, 59, 77, 88, 91, 91, 92, 94, 95, 96, 100, 103, 108, 111, 115, 128, 130, 133, 135, 142, 153, 155, 163, 172, 175, 176, 177, 185, 210, 216, 218, 229, 233, 252, 253, 269, 274, 279, 286, 286, 288, 309, 310, 314, 322, 324, 329, 330, 344, 348, 357, 360, 361, 372, 392, 393, 401, 415, 431, 477, 479, 533, 535, 546, 552, 555, 558, 559, 574, 576, 603, 611, 620, 626, 668, 671, 686, 688, 697, 704, 719, 721, 746, 755, 775, 776]}, "(0, 0, ζ)": {"ζ = 0": [-57, 0, 0, 0, 62, 73, 81, 81, 81, 87, 90, 91, 92, 97, 99, 101, 108, 115, 121, 123, 125, 130, 145, 148, 150, 159, 165, 166, 176, 177, 182, 187, 199, 212, 231, 242, 242, 248, 249, 261, 264, 275, 282, 288, 295, 300, 310, 312, 320, 328, 329, 330, 341, 348, 355, 358, 366, 372, 390, 394, 418, 421, 432, 473, 477, 504, 536, 551, 555, 557, 557, 557, 576, 576, 602, 611, 622, 626, 657, 679, 690, 692, 692, 707, 715, 720, 734, 764, 770, 779], "ζ = 1/4*": [-57, 28, 33, 50, 57, 67, 80, 81, 82, 88, 90, 90, 92, 93, 98, 100, 108, 111, 113, 122, 127, 135, 140, 144, 150, 155, 172, 174, 175, 177, 181, 191, 202, 208, 230, 231, 240, 244, 255, 264, 267, 269, 284, 287, 296, 297, 312, 319, 321, 324, 330, 332, 348, 350, 352, 356, 365, 375, 387, 394, 415, 422, 432, 472, 477, 503, 536, 544, 557, 557, 559, 565, 575, 576, 600, 611, 620, 627, 657, 678, 689, 692, 696, 707, 718, 726, 736, 758, 767, 783], "ζ = 1/2": [-57, 48, 53, 55, 59, 67, 77, 78, 82, 83, 89, 90, 92, 96, 99, 99, 103, 117, 119, 120, 122, 124, 137, 143, 153, 164, 169, 172, 175, 176, 180, 197, 201, 216, 221, 225, 232, 248, 259, 260, 270, 271, 284, 285, 293, 295, 313, 321, 321, 328, 332, 335, 342, 348, 356, 364, 368, 375, 380, 393, 413, 423, 432, 471, 477, 502, 537, 541, 556, 558, 560, 571, 574, 576, 596, 611, 620, 627, 657, 677, 688, 692, 703, 706, 718, 737, 742, 743, 767, 786]}}, "density_of_states": {"bin_width_cm-1": 40, "percent_of_modes": [1, 6, 14, 7, 7, 5, 6, 7, 7, 5, 3, 2, 2, 6, 3, 3, 3, 5, 4, 2], "percent_imaginary": 0.7}, "mean_frequency_cm-1": null, "zero_point_energy_meV_per_atom": null, "vibrational_entropy_J_per_K_mol_atoms": null, "isochoric_heat_capacity_J_per_K_mol_atoms": null}, "ground_state": {"method": "r²SCAN", "program": "our DFT code", "energy_above_hull_meV_per_atom": 28, "magnetic_order": "antiferromagnetic"}, "notes_on_the_results": {"notes": ["There are imaginary modes at 4 of the 8 wavevectors that were calculated. The lowest calculated mode is 68i cm⁻¹ at the zone-boundary point q = (1, 0, 0). It has 90% of its kinetic energy on O. O moves furthest. So in r²SCAN the crystal would distort at 0 K, but that functional can invent such a mode in a magnetic metal. In our test it gave a stable ferromagnet (hcp Co) a mode of about 250i cm⁻¹ in two codes, where PBEsol has a real one at 266 cm⁻¹.", "The sums over the modes don't count as values, since they need every mode to be real. With every imaginary mode, which is 0.7% of all, taken as a real one of the same size, the sums over the zone give a mean frequency of 337 cm⁻¹, a zero-point energy of 62.7 meV per atom, and at 298 K an entropy of 22.7 and a heat capacity of 19.4 J/(K·mol of atoms). The lowest gap in the spectrum runs from 647 to 657 cm⁻¹.", "It's calculated as a metal, without LO–TO splitting, so if the real crystal has a gap, the top of each band of modes may be too low.", "The forces are those of its calculated antiferromagnetic order at 0 K.", "The remaining notes are on the crystal's structure and ground state.", "In its magnetic order, a distortion shifts atoms by up to 0.01 Å, which is averaged out in the structure that is given.", "Spin–orbit coupling takes the ground state's density of states at the Fermi level from 0.17 to 0.29 per eV per atom."]}, "run_times": {"this_property": ["Our DFT code, r²SCAN single point, 576 runs (spin-polarised): from 87 s (60 atoms, 4×4×4 k-mesh) to 16 min (120 atoms, 32 k-points) on 16 vCPUs (Intel Xeon), summing to 54 h.", "Our DFT code, r²SCAN single point, 176 runs (120 atoms, 72 k-points, spin-polarised): 3.0 to 22 min each on 32 vCPUs, summing to 25 h.", "phonopy, phonon spectrum and thermal properties from given force constants (30 atoms): 5 s on 4 vCPUs (AMD EPYC).", "phonopy, phonon density of states from given force constants (30 atoms): 3 s on 4 vCPUs (Intel Xeon).", "phonopy, phonon dispersion from given force constants (30 atoms): 2 s on 4 vCPUs (AMD EPYC).", "Together these used 1662 vCPU-hours."]}}